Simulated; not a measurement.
{"formula": "Ba2RhPd4Sb3", "space_group": "P-4m2", "property": "relaxed structure and formation energy", "method": {"name": "r²SCAN", "program": "dft", "known_error": "On compounds other than oxides and halides in our tests, it missed measured formation enthalpies by 0.06 eV per atom and volumes by 1.6% on average. Its competing phases and elements may have used any of our builds. Put on one zero, their energies agreed within 0.13 meV per atom in nine of ten, but about one magnetic run in fifty ended in another state."}, "notes": ["A learned potential took the relaxation's first steps, and DFT finished it. No distortion of lower symmetry was looked for, except any that an order of spins or orbitals brings, so the crystal may be unstable against one.", "The values with spin–orbit coupling rest on a further run, with no atom moved and the spins started along c. All the others leave it out.", "The hull is built from a list of measured and predicted phases of these elements, in the same method. Most of those were relaxed by a learned potential and then loosely by DFT, which in a few left the potential's cell as it was.", "In our tests the cohesive energies of 22 transition metals missed by 0.4 eV per atom on average, and a compound carries its elements' errors in proportion.", "The states at the Fermi level are averaged over about 0.1 eV.", "A label such as Pd1 counts that element's sites, in the structure's order.", "Our list of phases has no other structure of this formula, so none was compared.", "The magnetic orders were compared without spin–orbit coupling, which is strong on Rh, and can change which is lowest.", "r²SCAN can give a metal moments that are too large, or that the real one lacks, and can choose the wrong order."], "caution": "Some of these results are doubtful; see the notes after them.", "values": {"formation_energy_eV_per_atom": -0.674, "energy_above_hull_meV_per_atom": 119, "cohesive_energy_eV_per_atom": 4.03, "band_gap_eV": 0.0, "states_at_fermi_level_per_eV_per_atom": 0.73, "unenhanced_sommerfeld_coefficient_mJ_per_K2_per_mol_of_atoms": 1.73, "density_g_per_cm3": 8.28, "volume_Å3_per_atom": 23.43, "magnetic_order": "ferromagnetic", "kind_of_order_is_decided_in_this_method": false, "net_moment_μB_per_formula_unit": 1.11, "formation_energy_with_spin_orbit_eV_per_atom": -0.671, "band_gap_with_spin_orbit_eV": 0.0, "states_at_fermi_level_with_spin_orbit_per_eV_per_atom": 0.74, "dimensions_of_bonding": 3, "is_polar": false, "nearest_neighbours_Å": {"Pd–Sb": 2.67, "Rh–Pd": 2.67, "Ba–Rh": 3.51}, "neighbours": {"Ba": "2 Rh at 3.51 Å, 6 Sb (2 at 3.51 and 4 at 3.58 Å) and 8 Pd (4 at 3.56 and 4 at 3.61 Å) [1 more Sb at 4.10 Å]", "Rh": "4 Pd at 2.67 Å, 4 Sb at 3.30 Å and 4 Ba at 3.51 Å", "Pd1 and Pd2": "4 Sb at 2.70 Å, 4 Pd at 3.30 Å and 4 Ba at 3.61 Å", "Pd3": "2 Rh at 2.67 Å, 3 Sb (2 at 2.67 and 1 at 2.72 Å) and 4 Ba at 3.56 Å", "Sb1": "4 Pd at 2.67 Å, 4 Rh at 3.30 Å and 4 Ba at 3.51 Å", "Sb2": "5 Pd (4 at 2.70 and 1 at 2.72 Å) and 4 Ba at 3.58 Å [1 more Ba at 4.10 Å]"}, "lowest_mixture_of_other_formulas": [{"formula": "BaPd3Sb", "space_group": "I4_1md", "share_of_atoms": 0.417, "formation_energy_eV_per_atom": -0.74, "structure_is_by_analogy": true}, {"formula": "BaRh2Sb2", "space_group": "C2/c", "share_of_atoms": 0.25, "formation_energy_eV_per_atom": -0.821, "structure_is_from": "our own calculations"}, {"formula": "Ba3Pd4Sb4", "space_group": "C2/m", "share_of_atoms": 0.183, "formation_energy_eV_per_atom": -0.961, "structure_is_from": "Alexandria"}, {"formula": "BaPd5Sb3", "space_group": "Cmcm", "share_of_atoms": 0.15, "formation_energy_eV_per_atom": -0.693, "structure_is_from": "Alexandria"}], "energy_above_that_mixture_meV_per_atom": 119}, "structure": {"cell": {"a": 4.666, "c": 10.76}, "sites": [["Ba", "2g", 0, 0.5, 0.2443], ["Rh", "1a", 0, 0, 0], ["Pd", "1c", 0.5, 0.5, 0.5], ["Pd", "1d", 0, 0, 0.5], ["Pd", "2g", 0, 0.5, 0.8787], ["Sb", "1b", 0.5, 0.5, 0], ["Sb", "2g", 0, 0.5, 0.6258]], "relaxed_in": "r²SCAN", "before_relaxation": {"source": "a calculated one from the Alexandria database", "space_group": "P-4m2", "cell": {"a": 4.656, "c": 10.968}, "sites": [["Ba", "2g", 0, 0.5, 0.243], ["Rh", "1a", 0, 0, 0], ["Pd", "1c", 0.5, 0.5, 0.5], ["Pd", "1d", 0, 0, 0.5], ["Pd", "2g", 0, 0.5, 0.8729], ["Sb", "1b", 0.5, 0.5, 0], ["Sb", "2g", 0, 0.5, 0.6259]]}}, "notes_on_the_results": {"notes": ["The formation energy is relative to bcc Ba, fcc Rh, fcc Pd (ferromagnetic in r²SCAN, unlike the real metal; the moments lower that metal by about 10 meV per Pd atom) and rhombohedral Sb.", "The magnetic order is undecided, since the lowest states are too close to rank with confidence."]}, "run_times": {"relaxation_and_ground_state": ["The learned potential PET-MAD, first guess at the structure, which DFT may not use (10 atoms): 15 s on 4 vCPUs (Intel Xeon).", "r²SCAN single point, 4 runs: from 21 s (10 atoms, 128 k-points, light settings) to 1.8 min (20 atoms, 64 k-points, spin-polarised, light settings) on 4 vCPUs (Intel Xeon), summing to 3.6 min.", "r²SCAN single point, 6 runs (spin-polarised): from 13 s (10 atoms, 384 k-points) to 1.9 min (20 atoms, 256 k-points) on 16 vCPUs, summing to 4.7 min.", "r²SCAN relaxation (10 atoms, 192 k-points, spin-polarised, 6 steps): 30 s on 16 vCPUs (Intel Xeon).", "r²SCAN single point, 2 runs (20 atoms, 64 k-points, spin-polarised, light settings): 8.3 to 11 min each on 4 vCPUs (Intel Xeon).", "r²SCAN single point with band energies (10 atoms, 512 k-points, bands at 111 k-points, spin-polarised): 30 s on 16 vCPUs (AMD EPYC).", "r²SCAN single point with density of states (10 atoms, 147 k-points, 1,176-point k-mesh for the density of states, spin-polarised): 24 s on 16 vCPUs (AMD EPYC).", "r²SCAN+SOC single point with density of states (10 atoms, 147 k-points, 1,176-point k-mesh for the density of states): 51 s on 16 vCPUs (AMD EPYC).", "Together these used 3.4 vCPU-hours."]}}